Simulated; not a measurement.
{"formula": "Nb9O21(PO4)", "space_group": "I-4", "property": "large polarons", "method": {"name": "r²SCAN, by Fröhlich's model and Feynman's solution of it, from the band masses, the Born charges and the vibrations at Γ", "program": "dft", "known_error": "In our tests on six simple semiconductors and halides, the electrons' coupling lay within 20% of the value that follows from measurements in five (listed by Devreese, arXiv:cond-mat/0004497) and was half of it in CuCl (whose measured phonon we took from memory), and holes, edges of d or f bands and compounds of Pb, Bi or Po weren't tested."}, "notes": ["Masses are in electron masses, at the polar phonons' energy from each band edge, and α is the Fröhlich coupling. The model leaves out short-range forces, which can trap a carrier whatever its α.", "Here k is in the reciprocal vectors of the cell that is given.", "The remaining notes are on the crystal's structure and ground state.", "The gap in r²SCAN is typically 20 to 30% too narrow, by our tests."], "caution": "Some of these results are doubtful; see the notes after them.", "values": {"electron_frohlich_coupling": null, "electron_polaron_binding_meV": null, "electron_polaron_mass_m_e": null, "hole_frohlich_coupling": null, "hole_polaron_binding_meV": null, "hole_polaron_mass_m_e": null, "mean_longitudinal_polar_phonon_meV": null}, "structure": {"cell": {"a": 15.671, "c": 3.823}, "sites": [["Nb", "2a", 0, 0, 0], ["Nb", "8g", 0.1093, 0.2181, -0.0068], ["Nb", "8g", 0.1131, 0.6709, -0.0036], ["P", "2c", 0, 0.5, 0.25], ["O", "2b", 0, 0, 0.5], ["O", "8g", 0.0106, 0.7198, -0.0097], ["O", "8g", 0.0508, 0.4352, 0.469], ["O", "8g", 0.053, 0.116, -0.0023], ["O", "8g", 0.1128, 0.252, 0.4912], ["O", "8g", 0.1554, 0.3553, -0.0095], ["O", "8g", 0.1753, 0.7799, 0.0175]], "relaxed_in": "r²SCAN", "starting_structure": "a measured one from the Crystallography Open Database"}, "ground_state": {"method": "r²SCAN", "program": "dft", "energy_above_hull_meV_per_atom": 0, "magnetic_order": "none"}, "notes_on_the_results": {"notes": ["A vibration at Γ is imaginary, at 150i cm⁻¹, so the crystal would distort. That vibration's kinetic energy is 76% Nb and 24% O.", "ε∞ is 4.98. What follows is for the undistorted crystal, and leaves out any vibration that stays imaginary with the long wave's own field. By the others, 1/ε∞ − 1/ε₀, as a mean over directions, is 0.181. The longitudinal polar modes that screen most lie between 41 and 130 meV. One mean stands for them only roughly. Of all this, only ε∞ counts as a value.", "Electrons, at the zone-boundary point k = (0.5, 0.5, 0): the conductivity mass is 0.55, and α uses ⟨√m⟩² = 2.1. Summed over the polar modes, α is 3.56, and with a mean phonon of 80 meV the length √(ħ/2mω) is 4.8 Å. That is only a few atomic spacings, so the model's values are rough, and the carrier may well trap itself and hop. The polaron is bound by 298 meV, and its mass is 1.3. By direction and band, the masses run from about 0.46 to 15 or more, so one mass stands for them only roughly. None of these numbers for the electrons counts as a value, since the crystal would distort, and since in some directions their band turns back short of the energy at which its mass is fitted, which can make the conductivity mass several times too light, and since in r²SCAN another valley at a point near k = (1, 0, 0.26), or a flat stretch of the band, lies within 0.05 eV of their edge, and the model leaves that out.", "Holes, at the zone-boundary point k = (0.5, 0.5, 0.5): the conductivity mass is 0.95, and α uses ⟨√m⟩² = 3.6. Summed over the polar modes, α is 4.66, and with a mean phonon of 80 meV the length √(ħ/2mω) is 3.6 Å. That is only a few atomic spacings, so the model's values are rough, and the carrier may well trap itself and hop. The polaron is bound by 400 meV, and its mass is 2.1. With the band's anisotropy, the coupling is taken to add to the polaron's mass as α = 3.56 would in a round band. By direction and band, the masses run from about 2.2 to 10 or more, so one mass stands for them only roughly. None of these numbers for the holes counts as a value, since the crystal would distort, and since their band is so far from a parabola that the fitted conductivity mass may be far too light."]}, "run_times": {"this_property": ["r²SCAN DFPT Γ-point phonons, permittivity and Born charges with their ground state (35 atoms, 40 k-points, further k-points of its own for the field's response): 3.6 min on 16 vCPUs (AMD EPYC).", "r²SCAN single point with band energies, 3 runs (35 atoms, 24 k-points): from 17 s (bands at 15 k-points) to 52 s (bands at 98 k-points) on 16 vCPUs (AMD EPYC), summing to 1.9 min.", "Together these used 89 vCPU-minutes."]}}